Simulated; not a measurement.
{"formula": "Ca3Pd2Ge3", "space_group": "Cmcm", "property": "Bader charges", "method": {"name": "r²SCAN, with Bader's analysis of the density", "program": "our DFT code", "known_error": "In our tests on over 100 crystals, our DFT code's and VASP's mean charges of an element differed by 0.01 e in the median, and by about 0.3 e at most, in perchlorates, where our DFT code's match a calculation with all the electrons."}, "notes": ["Sites are numbered by element in the order of the structure's list, and are given only where an element's atoms differ by 0.05 e or more.", "A Bader charge is not an oxidation state: in a salt it's usually smaller, and in an alloy it also counts how the atoms share the space.", "Our own script averages the atoms' charges, and gives any maximum of the density on a bond between two like atoms of a non-metal or metalloid to those atoms.", "Electrons between the atoms, as in an electride, count as an atom's unless the density has a maximum there."], "structure": {"cell": {"a": 4.391, "b": 10.611, "c": 14.514}, "sites": [["Ca", "4c", 0, 0.1317, 0.25], ["Ca", "8f", 0, 0.4127, 0.1125], ["Pd", "8f", 0, 0.2947, 0.5938], ["Ge", "4c", 0, 0.8311, 0.25], ["Ge", "8f", 0, 0.1156, 0.0361]], "relaxed_in": "r²SCAN", "starting_structure": "a calculated one from the Alexandria database"}, "values": {"mean_charges_e": {"Ca": 1.37, "Pd": -0.94, "Ge": -0.75}, "charges_of_unlike_sites_e": {"Ge1": -1.33, "Ge2": -0.46}, "mean_basin_volumes_Å3": {"Ca": 14.1, "Pd": 24.5, "Ge": 25.9}}, "ground_state": {"method": "r²SCAN", "program": "our DFT code", "energy_above_hull_meV_per_atom": 32, "magnetic_order": "none"}, "run_times": {"this_property": ["Our DFT code, r²SCAN single point with Bader charges (16 atoms, 288 k-points): 21 s on 16 vCPUs (Intel Xeon)."]}}